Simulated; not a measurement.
{"formula": "Sr2MgH6", "space_group": "P-3m1", "property": "point defect", "of": {"defect": "La on Sr's site"}, "method": {"name": "HSE06 supercell at one k-point, with the atoms held where r²SCAN left them after a search in PBEsol, and corrected for its size", "program": "VASP 6.6.1, with our DFT code for the band gap and the permittivities, and pydefect 0.10.1 for the correction"}, "notes": ["Charges from +1 to −3 were calculated, in a supercell of 54 atoms whose images lie 9.5 Å apart. There, at one mean-value k-point, away from Γ, VASP relaxed 21 defect structures with PBEsol, and then, with r²SCAN, the best at each charge that the defect held. A relaxation stops, often at its first step in the second functional, once it is predicted to gain under 4 meV more in the first or 8 meV in the second, and that gain is counted. One that runs out of steps may have up to 50 meV left. The size correction (after Kumagai and Oba) uses a static permittivity of 11.9 to 17.2 by axis.", "Where La has a partly filled d or f shell, its levels are less sure, since its structures and spins come from semilocal functionals, and a hybrid too can misplace such a shell.", "Only the nearest neighbours are listed, so longer bonds may be left out.", "The remaining notes are on the crystal's structure and ground state.", "The gap in r²SCAN is typically 20 to 30% too narrow, by our tests."], "caution": "Some of these results are doubtful; see the notes after them.", "structure": {"cell": {"a": 5.471, "c": 4.187}, "sites": [["Sr", "2d", "1/3", "2/3", 0.2636], ["Mg", "1a", 0, 0, 0], ["H", "6i", 0.1767, 0.8233, 0.7652]], "relaxed_in": "r²SCAN", "starting_structure": "a calculated one from the Materials Project"}, "values": {"host_band_gap_eV": 3.72, "stable_charges": null, "transition_levels": [{"charges": "+1/0", "above_valence_band_eV": null, "below_conduction_band_eV": null}]}, "ground_state": {"method": "r²SCAN", "program": "our DFT code", "energy_above_hull_meV_per_atom": 5, "magnetic_order": "none"}, "notes_on_the_results": {"notes": ["VASP then ran HSE06 on two of the defect's structures and on the perfect cell, with the atoms held. Those are the states that were stable in r²SCAN or might become so, with any other spin that lay lowest in PBEsol but that neither of the two could hold, and the hybrid hasn't tested any other charge. The valence-band top is the perfect cell's highest level, moved by r²SCAN's step from its k-point to the true top, and the gap of 3.7 eV is HSE06's by our DFT code.", "The study in r²SCAN has these doubts. At a charge of 0 the electron settles on La, whose empty 4f levels r²SCAN puts too low, so that charge's energy and levels aren't settled. The hybrid ran only on its structures, so a level beside a charge of 0 isn't settled here either.", "As the Fermi level rises through the gap, the defect's charge seems to go from +1 to 0. (+1/0) isn't settled: at a charge of 0, the study in r²SCAN, with self-interaction taken out, traps its electron, and the hybrid binds it less than that study does, and by under 0.6 eV if at all, on a structure from that study. It isn't known whether the defect can turn negative.", "Counting from the valence-band top, the study from r²SCAN's energies, in the same gap, has (+1/0) at 2.95 eV. That study's energy at a charge of 0 isn't plain r²SCAN's, whose self-interaction tends to spread a carrier. The trapped electron's energy is taken from its orbital, as calculated in the same structure without that carrier. Not all of that study's levels are settled.", "At a charge of +1, it has 12 H at 2.46 to 2.58 Å, where Sr had 12 H at 2.56 to 2.74 Å.", "With self-interaction taken out, the study in r²SCAN traps an electron 0.77 eV from the conduction-band bottom, at a charge of 0. Methods can differ by half an eV or more on such a carrier, even on one structure.", "These further numbers aren't settled. A state at a charge of 0 isn't counted, since a carrier is bound less than in r²SCAN with its self-interaction taken out. If it is counted, then by HSE06's own states, at +1 and 0, (+1/0) lies 0.04 eV below the conduction-band bottom.", "No starting structure put a second electron into the first one's distortion, so a state with two may lie lower than any here, which would deepen its level or add one.", "HSE06 often makes so wide a gap too narrow, by a few tenths of an eV or, in the widest, by over 2 eV, so levels may lie further from one edge or both than is given, and one just inside the true gap may be missed."], "on_the_method": {"known_error": "Twenty donors' levels were 0.13 eV from measured ones on average, but the eight deeper than 0.1 eV were 0.3 off and the worst 1.2."}}, "run_times": {"this_property": ["Our DFT code, r²SCAN single point (9 atoms, 150 k-points): 7 s on 4 vCPUs (Intel Xeon).", "Our DFT code, HSE06 single point with band energies (9 atoms, 60 k-points, bands at 2 k-points): 7 s on 16 vCPUs (Intel Xeon).", "Our DFT code, r²SCAN single point with band energies (9 atoms, 189 k-points, bands at 4 k-points): 6 s on 4 vCPUs (Intel Xeon).", "Our DFT code, r²SCAN DFPT Γ-point phonons, permittivity and Born charges with their ground state (9 atoms, 150 k-points, further k-points of its own for the field's response): 10 s on 16 vCPUs (AMD EPYC).", "pydefect, finite-size charge corrections, 33 runs: 1 to 4 s each on 4 vCPUs, summing to 78 s.", "Its runs, timed or not, include those on the perfect crystal, and the semilocal search for the defect's structures."]}}